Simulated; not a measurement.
{"formula": "ScCoNiB2", "space_group": "I-4m2", "property": "electric field gradients and quadrupole couplings", "method": {"name": "r²SCAN", "program": "our DFT code", "known_error": "In our tests on 74 crystals, 83 quadrupole couplings of various elements lay typically 10% from the measured ones, and within 25% four times in five, though small ones can be far off."}, "notes": ["The gradients are for atoms at rest. Vzz is the tensor's principal value of largest size. A coupling is the size of eQVzz/h, for the isotope's tabulated quadrupole moment Q (Stone, IAEA, INDC(NDS)-0833, 2021).", "The gradient at Ni is less sure than the known error says. In our repeats of gradients over 0.3 × 10²¹ V/m² that passed our other checks, our DFT code's and VASP's sizes differed by over a quarter at 17 of 48 sites of Ni and 12 of 44 of Ir, against 4% of all others."], "caution": "Some of these results are doubtful; see the notes after them.", "values": {"sites": {"Sc": {"Vzz_1e21_V_per_m2": -2.6, "asymmetry": 0.0, "isotope": "45Sc", "quadrupole_coupling_size_MHz": 13.8, "highest_NQR_line_MHz": 2.97}, "Co": {"Vzz_1e21_V_per_m2": -1.23, "asymmetry": 0.0, "isotope": "59Co", "quadrupole_coupling_size_MHz": 12.5, "highest_NQR_line_MHz": 2.68}, "Ni": {"Vzz_1e21_V_per_m2": 0.66, "asymmetry": 0.0, "isotope": "61Ni", "quadrupole_coupling_size_MHz": 2.59, "highest_NQR_line_MHz": 1.29}, "B": {"Vzz_1e21_V_per_m2": -0.18, "asymmetry": 0.35, "Vzz_axis": "at right angles to c", "isotope": "11B", "quadrupole_coupling_size_MHz": 0.18, "highest_NQR_line_MHz": 0.092}}}, "structure": {"cell": {"a": 3.432, "c": 8.522}, "sites": [["Sc", "2a", 0, 0, 0], ["Co", "2c", 0, 0.5, 0.25], ["Ni", "2d", 0, 0.5, 0.75], ["B", "4e", 0, 0, 0.3865]], "relaxed_in": "r²SCAN", "starting_structure": "a calculated one from the Alexandria database"}, "ground_state": {"method": "r²SCAN", "program": "our DFT code", "energy_above_hull_meV_per_atom": 0, "magnetic_order": "none"}, "notes_on_the_results": {"notes": ["By Löwdin's projections, B's p orbital along the axis of Vzz holds 0.96 electrons, and the two across it 0.93 each on average. These counts move charge from anions to cations, so they compare only between sites with like neighbours, and to about 0.03 electron. In our tests an imbalance of under 0.2 electron followed the gradient poorly.", "At Sc, Co and Ni, a coarser mesh of k-points may change the gradient by up to a quarter, or by 0.04 × 10²¹ V/m² where it is small."]}, "run_times": {"this_property": ["Our DFT code, r²SCAN single point with electric field gradients, 2 runs (5 atoms): 25 s (4,000 k-points) and 37 s (7,776 k-points) on 4 vCPUs (AMD EPYC).", "Our DFT code, r²SCAN single point (5 atoms, 1,600 k-points): 16 s on 4 vCPUs (AMD EPYC).", "Together these used 5.2 vCPU-minutes."]}}